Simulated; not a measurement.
{"fragment": "Ni(dmap)", "formula": "NiC5H12NO", "abbreviations": {"dmap": "1-dimethylamino-2-propoxide, C5H12NO"}, "face": "NiSi(010)", "about": "Part of a network of reactions for the thermal atomic layer deposition of NiSi on itself. The slab was cut from the crystal at rev-vdW-DF2's lattice (a = 5.156, b = 3.364, c = 5.600 Å), and is 6.7 Å thick, with its lowest 40% of atoms held and Ni and Si outermost. In rev-vdW-DF2 its surface energy is 16% above that of the lowest face that was tried, (111), at chemical potentials midway between those of the film's equilibria with its two neighbouring solids. In rev-vdW-DF2's tests of this slab with Cl, CO and an adatom, a finer k-mesh than the energies' moved an energy of adsorption by up to 0.01 eV (0.9%), a wider cell (where the site was the same) by 0.05 eV (3.9%), and more held layers by 0.03 eV (2.3%), where the percentages are of those energies' mean size. Large adsorbates in the wide cell also shift the top atoms sideways, by up to 0.5 Å, which those tests don't cover. ", "method": "Plane-wave PAW DFT. rev-vdW-DF2 made the structures and vibrations, from starts that learned potentials proposed, and r²SCAN+rVV10, optB88-vdW and RPBE are single points on those structures. optB88-vdW is close kin to rev-vdW-DF2, so their agreement shows little, and RPBE has no dispersion, so it binds large fragments too weakly. A star marks what is adsorbed. Each fragment is alone in its cell on a clean face, where a film that grows is crowded and rough. Energies are electronic, with no zero-point energy unless they say so. The slab is Ni40Si40, with its lowest 32 atoms held, in a cell of 1.16 nm² by 25 Å, with a dipole correction. Its k-mesh is 2×2 shifted for structures and 3×3 shifted for energies, which are extrapolated from a Gaussian smearing of 0.2 eV. Each energy had a search for lower electronic states. rev-vdW-DF2's also tested for a magnet, and the other methods have spin only where it found one. Free molecules and solids were relaxed in rev-vdW-DF2 too, in cells and meshes of their own, and each method has one cutoff for them and the slab. Atoms count as bonded within 1.22 times the sum of their covalent radii plus 0.1 Å, and hollows of different stacking aren't told apart. Wavenumbers are with the slab held still, so by the reduced mass the stretch of a bond to one of its atoms is too low, by up to about half where that atom is much the lighter.", "search": "The learned potential PET-MAD relaxed 112 starts, which were made by docking it at random sites. It then tried 96 changes to the lowest. Another learned potential relaxed 144 more starts. DFT relaxed 5 of the proposed structures.", "known_errors": ["Against 9 binding energies of H, O and small molecules on Ru, Rh and Ir, derived from measurements, the mean absolute error was 0.33 eV (29% of the mean size) in rev-vdW-DF2, 0.49 (43%) in r²SCAN+rVV10, 0.33 (29%) in optB88-vdW and 0.29 (25%) in RPBE. In rev-vdW-DF2, all of them were too strong. RPBE's error is mostly that of NH₃ and two alkanes, which it binds too weakly or not at all. In rev-vdW-DF2, 7 differences between them of over 0.2 eV (0.61 on average) were 25% off, and 100% had the right sign. So rev-vdW-DF2 missed our pass mark (0.2 eV and 25%, with differences under 50% off and 85% right in sign). Trends between faces are barely tested. No measured case had a halogen, a precursor or a large ligand, or was on Mo or a compound.", "In all 26 whole reactions that were checked against tabulated enthalpies (of metal halides, carbonyls and RuO₄), all four methods put the way from the gaseous precursor to the film too far uphill, by a mean 1.6 to 1.9 eV a molecule (47% to 57% of the mean size). Their spread doesn't show this error, and how it's shared among the steps is unknown.", "A random 75 early fragments were searched again, about three times as hard and from another seed. In rev-vdW-DF2 that found a state over 0.1 eV lower (3% of a mean formation energy) in 6 of them, by at most 0.8 eV. The larger ones among them had had about 50 to 65 starts on PET-MAD, where later ones have 112."], "first_starts_that_became_something_else_on_PET-MAD": {"Ni* + dmap*": 1}, "formation_energy_eV": {"reaction": "Ni(solid) + 5 CH4(g) + H2O(g) + NH3(g) → Ni(dmap)* + 6.5 H2(g)", "rev-vdW-DF2": 1.66, "r²SCAN+rVV10": 1.85, "optB88-vdW": 1.55, "RPBE": 4.08, "range": "2.53 eV, 111% of their mean size (0.30 eV without RPBE)", "signs": "agree"}, "in_rev-vdW-DF2": {"bonded": "Ni to 4 Ni and 3 Si; O to 1 Si", "bonds_to_the_slab_Å": {"Ni1–Si(s)": [2.19, 2.22, 2.49], "Ni1–Ni(s)": [2.45, 2.67, 2.7, 2.74], "O8–Si(s)": [1.68]}, "own_bonds_Å": {"C2–C6": 1.52, "C6–O8": 1.44, "C6–C9": 1.53, "Ni1–N12": 2.06, "C9–N12": 1.5, "N12–C13": 1.49, "N12–C17": 1.49}, "bader_charge_e": -0.82, "bader_charges_e": {"Ni1": -0.11, "C2": 0.03, "C6": 0.49, "O8": -1.34, "C9": 0.29, "N12": -0.91, "C13": 0.28, "C17": 0.29}, "work_function_eV": {"clean": 5.01, "with_it": 3.79}, "d_band_centre_of_the_bonded_atoms_when_clean_eV": -2.02, "largest_move_of_a_slab_atom_Å": 0.23, "poses_and_their_eV_above_it_on_the_structures_mesh": [["Ni to 4 Ni and 3 Si; O to 1 Si", 0.0], ["Ni to 4 Ni and 3 Si; O to 1 Si", 0.09], ["Ni to 4 Ni and 3 Si; O to 1 Si", 0.18], ["Ni to 3 Ni and 3 Si; O to 1 Si", 0.36], ["Ni to 3 Ni and 3 Si; O to 2 Si", 0.38]], "structure_Å": "Ni1 0.00 0.00 0.62; C2 0.10 -3.85 3.80; H3 -0.96 -4.06 4.04; H4 0.55 -4.77 3.41; H5 0.62 -3.57 4.73; C6 0.20 -2.75 2.76; H7 1.26 -2.55 2.54; O8 -0.44 -3.24 1.56; C9 -0.50 -1.48 3.23; H10 -1.57 -1.56 2.99; H11 -0.40 -1.40 4.33; N12 -0.01 -0.18 2.67; C13 1.36 0.10 3.18; H14 2.07 -0.65 2.80; H15 1.68 1.08 2.83; H16 1.35 0.08 4.29; C17 -0.91 0.88 3.20; H18 -1.93 0.73 2.83; H19 -0.91 0.84 4.31; H20 -0.56 1.87 2.87; Si(s) 1.07 0.12 -1.63; Ni(s) -0.49 -1.54 -1.55; Ni(s) -1.12 1.05 -1.57; Si(s) 0.24 2.13 0.02; Si(s) -2.02 -0.58 -0.02; Ni(s) 1.86 -1.42 -0.11; Ni(s) 2.39 1.12 -0.13; Si(s) 0.30 -3.08 0.07"}, "run_times": ["a search for a fragment's poses with the learned potential PET-MAD (100 atoms): 934 s on 16 vCPUs (AMD EPYC).", "relaxations with a learned potential, and not DFT (100 atoms): 25 s on one shared H100.", "rev-vdW-DF2 relaxation of a slab, 6 runs (80 to 100 atoms): 40 to 498 s each on 16 vCPUs (AMD EPYC, Intel Xeon).", "rev-vdW-DF2 single point on a slab, with a search for lower electronic states, 3 runs (80 to 100 atoms): 38 to 873 s each on 16 vCPUs (Intel Xeon).", "r²SCAN+rVV10 single point on a slab, with a search for lower electronic states, 2 runs (80 to 100 atoms): 304 to 477 s each on 16 vCPUs (Intel Xeon).", "optB88-vdW single point on a slab, with a search for lower electronic states, 2 runs (80 to 100 atoms): 35 to 98 s each on 16 vCPUs (AMD EPYC, Intel Xeon).", "RPBE single point on a slab, with a search for lower electronic states, 2 runs (80 to 100 atoms): 28 to 55 s each on 16 vCPUs (AMD EPYC).", "rev-vdW-DF2 force constants of an adsorbate by finite differences in the DFT code, 4 runs (100 atoms): 896 to 1,191 s each on 16 vCPUs (Intel Xeon)."]}